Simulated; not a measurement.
{"formula": "LaYNpO6", "space_group": "P-31c", "property": "band gap", "method": {"name": "HSE06, without phonons or spin–orbit coupling", "program": "dft", "known_error": "We have no test on such magnets, and in our tests on four magnetic dioxides of actinides HSE06 missed the measured gap by 0.3 eV on average."}, "notes": ["The least direct gap is taken within one spin.", "Spin–orbit coupling, which is left out, splits a partly filled f shell, and may change this gap markedly.", "The remaining notes are on the crystal's structure and ground state.", "A partly filled 5f shell has several states in r²SCAN, and a calculation can end in one that is up to 0.1 eV per atom above the lowest, with another gap and another ranking of the magnetic orders.", "The ground state's moments on neptunium are the spins alone, without the orbital moments that spin–orbit coupling brings. The real moments on neptunium, and their order, may be quite different, or they may vanish.", "r²SCAN puts the filled 5f levels of neptunium too high and the empty ones too low, so the real gap may be much wider than r²SCAN's, as it was by 1.5 to 2 eV in our tests of three dioxides.", "r²SCAN can choose the wrong magnetic order, or give one to a crystal that really has none."], "caution": "The crystal's structure or ground state is in some doubt; see the notes after the results.", "values": {"band_gap_eV": 3.94, "gap_type": "indirect", "valence_top_at": "Γ", "conduction_bottom_at": "M", "least_direct_gap_eV": 3.99, "least_direct_gap_at": "Γ", "band_gap_with_spin_orbit_eV": null}, "structure": {"cell": {"a": 5.782, "c": 9.844}, "sites": [["La", "2b", 0, 0, 0], ["Y", "2c", "1/3", "2/3", 0.25], ["Np", "2d", "2/3", "1/3", 0.25], ["O", "12i", 0.0253, 0.3687, 0.6384]], "relaxed_in": "r²SCAN", "starting_structure": "a calculated one from the Alexandria database"}, "ground_state": {"method": "r²SCAN", "program": "dft", "energy_above_hull_meV_per_atom": 50, "band_gap_eV": 2.19, "band_gap_with_spin_orbit_eV": 1.85, "magnetic_order": "ferromagnetic", "kind_of_order_is_decided_in_this_method": false}, "notes_on_the_results": {"notes": ["Both edges belong to the majority spin.", "HSE06 with spin–orbit coupling isn't set up here for magnets. The change that the coupling makes in r²SCAN would leave a gap of 3.60 eV, but what it does to this partly filled shell there needn't hold in HSE06.", "The remaining notes are on the crystal's structure and ground state.", "The magnetic order is undecided, since the lowest states are too close to rank with confidence."]}, "run_times": {"this_property": ["HSE06 single point with band energies, 2 runs (18 atoms, 24 k-points, bands at 1 k-point, spin-polarised): 2.6 to 3.2 min each on 16 vCPUs (Intel Xeon).", "PBEsol+U single point, 2 runs (18 atoms, 12 k-points, spin-polarised): 12 to 13 s each on 4 vCPUs (Intel Xeon).", "PBEsol+U search for the lowest filling of the orbitals (18 atoms, 12 k-points, spin-polarised, light settings): 2.9 min on 4 vCPUs (Intel Xeon).", "Together these used 1.8 vCPU-hours."]}}